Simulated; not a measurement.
{"formula": "Ca2La4Ti5O18", "space_group": "R-3m", "property": "Bader charges", "method": {"name": "r²SCAN, with Bader's analysis of the density", "program": "our DFT code", "known_error": "In our tests on over 100 crystals, our DFT code's and VASP's mean charges of an element differed by 0.01 e in the median, and by about 0.3 e at most, in perchlorates, where our DFT code's match a calculation with all the electrons."}, "notes": ["Sites are numbered by element in the order of the structure's list, and are given only where an element's atoms differ by 0.05 e or more.", "A Bader charge is not an oxidation state: in a salt it's usually smaller, and in an alloy it also counts how the atoms share the space.", "Our own script averages the atoms' charges, and gives any maximum of the density on a bond between two like atoms of a non-metal or metalloid to those atoms.", "The remaining notes are on the crystal's structure and ground state.", "The gap in r²SCAN is typically 20 to 30% too narrow, by our tests."], "values": {"mean_charges_e": {"Ca": 1.65, "La": 2.17, "Ti": 2.33, "O": -1.31}, "charges_of_unlike_sites_e": {"Ti1": 2.35, "Ti2": 2.34, "Ti3": 2.3, "O1": -1.27, "O2": -1.34, "O3": -1.33}, "mean_basin_volumes_Å3": {"Ca": 12.3, "La": 17.4, "Ti": 6.5, "O": 12.2}}, "structure": {"cell": {"a": 5.491, "c": 39.697}, "sites": [["Ca", "6c", 0, 0, 0.3635], ["La", "6c", 0, 0, 0.0872], ["La", "6c", 0, 0, 0.1881], ["Ti", "3a", 0, 0, 0], ["Ti", "6c", 0, 0, 0.2775], ["Ti", "6c", 0, 0, 0.4498], ["O", "18h", 0.1606, 0.8394, 0.1379], ["O", "18h", 0.1665, 0.8335, 0.4169], ["O", "18h", 0.1656, 0.8344, 0.9718]], "relaxed_in": "r²SCAN", "starting_structure": "a calculated one from the Materials Project"}, "ground_state": {"method": "r²SCAN", "program": "our DFT code", "energy_above_hull_meV_per_atom": 54, "magnetic_order": "none"}, "run_times": {"this_property": ["Our DFT code, r²SCAN single point with Bader charges (29 atoms, 121 k-points): 33 s on 4 vCPUs (Intel Xeon)."]}}